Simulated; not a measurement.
{"formula": "CuSbTe", "space_group": "P2_13", "property": "orbital make-up of the electronic states", "method": {"name": "r²SCAN, with Löwdin's projections of the states", "program": "our DFT code", "known_error": "In our tests on 61 crystals, our DFT code and VASP agreed within 0.05 eV on a centre and 1 point on a share nine times in ten, but another choice of orbitals often changes a share by 10 to 60% of itself, and typically moves a centre by 0.1 eV, or by 0.3 for an early metal's d and 0.7 for a metal's p."}, "notes": ["Our DFT code projects the states on free atoms' orbitals, made orthogonal by Löwdin's method, and our own script averages over energy, so counts and shares are approximate.", "A shell's centre is the mean energy of the middle 80% of its filled states, over all its element's atoms, and its marks are the means around their 10% and 90% points. Its count includes its share of the bonds, so a formally empty shell has one too.", "Energies are from the Fermi level, and states are counted down to −12 eV, or −17 for Sb 5s, Sb 5p, Te 5s and Te 5p. A shell may have gaps between its marks, so its centre is a mean and needn't be a level. Weight in a distant band can pull a mark far out, and the centre too.", "Densities of states are of both spins, and are converged to about 5%, except beside narrow peaks and in dips. Those at the Fermi level are averaged over about 0.1 eV, so beside a steep edge they take in its tail.", "The rest of the states lies in shells that aren't named, such as most elements' outer s, or in no orbital, as between the atoms. Most metals' empty p shells aren't projected on, so their neighbours' counts and shares take in part of that weight.", "These states are calculated without spin–orbit coupling, which would split Sb 5p and Te 5p."], "caution": "The crystal's structure or ground state is in some doubt; see the notes after the results.", "structure": {"cell": {"a": 6.55}, "sites": [["Cu", "4a", 0.002, 0.002, 0.002], ["Sb", "4a", 0.6279, 0.6279, 0.6279], ["Te", "4a", 0.3751, 0.3751, 0.3751]], "relaxed_in": "r²SCAN", "starting_structure": "a calculated one from the Alexandria database"}, "values": {"filled_shells": {"Cu 3d": {"electrons_per_atom": 9.7, "centre_eV": -3.6, "lower_mark_eV": -4.5, "upper_mark_eV": -2.7}, "Sb 5s": {"electrons_per_atom": 1.9, "centre_eV": -9.34, "lower_mark_eV": -11.7, "upper_mark_eV": -3.5}, "Sb 5p": {"electrons_per_atom": 3.2, "centre_eV": -3.45, "lower_mark_eV": -7.0, "upper_mark_eV": -0.8}, "Te 5s": {"electrons_per_atom": 1.9, "centre_eV": -11.87, "lower_mark_eV": -13.1, "upper_mark_eV": -6.7}, "Te 5p": {"electrons_per_atom": 4.3, "centre_eV": -3.58, "lower_mark_eV": -6.5, "upper_mark_eV": -1.1}}, "states_at_the_fermi_level_per_eV_per_atom": 0.51, "mean_states_per_eV_per_atom_in_ranges_from_the_fermi_level": {"−1.5 to 0 eV": 0.41, "−0.3 to 0 eV": 0.3, "0 to 0.3 eV": 0.79, "0 to 1.5 eV": 0.46}, "shares_at_the_fermi_level_percent": {"Sb 5p": 57, "Te 5p": 20, "Cu 3d": 12, "Te 5s": 2, "Sb 5s": 1, "the rest": 7}, "states_at_the_fermi_level_per_eV_per_atom_of_its_element": {"Cu 3d": 0.19, "Sb 5s": 0.02, "Sb 5p": 0.87, "Te 5s": 0.038, "Te 5p": 0.31}}, "ground_state": {"method": "r²SCAN", "program": "our DFT code", "energy_above_hull_meV_per_atom": 110, "magnetic_order": "none"}, "notes_on_the_results": {"notes": ["Within 1.5 eV of the Fermi level the density of states, per eV and atom and averaged over about 0.1 eV, is highest (0.80) at +0.15 eV. It stays above half of that from −0.08 to +0.78 eV. Within 1.5 eV of the Fermi level it is lowest (0.18) at +1.20 eV.", "The remaining notes are on the crystal's structure and ground state.", "The crystal lies 110 meV per atom above another structure of this formula, one built by analogy with a form of CuAsTe, in space group Pnma."]}, "run_times": {"this_property": ["Our DFT code, r²SCAN single point with density of states (12 atoms, 6×6×6 k-mesh, 10×10×10 k-mesh for the density of states): 32 s on 16 vCPUs (AMD EPYC)."]}}